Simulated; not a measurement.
{"material": "amorphous SiO₂/largely crystalline HfO₂ with an oxide layer of 50% Nb and 50% Zr, at 10.9×10¹⁴ cations/cm²", "family": "thinner and thicker dipole layers between amorphous silica and largely crystalline hafnia", "design": {"dopant": "Zr", "codopant": "Nb", "share": 50, "cations": 12}, "added_cations_1e14_per_cm2": {"Nb": 5.44, "Zr": 5.44}, "method": "Learned potentials made this structure. NEP89 quenched the two films, and PET-MAD relaxed them, and then, with every mass set to 25 u, melted the middle of the stack at 5000 K, held it at 3200 K for 4.5 ps, cooled it to 1400 K in 9 ps and then to 100 K, and relaxed it. r²SCAN at 500 eV (PAW, Γ point, dipole correction) then relaxed it for up to 12 steps, towards 0.12 eV/Å. Atoms tagged 0 stayed where the potentials put them, and those tagged 2 moved as one body. The undoped stacks' and crystalline oxides' values were calculated beforehand in the DFT code, with the same PAW files. A threshold shift is the vacuum step of a blank, which is the same stack with a layer of HfO₂, less this stack's. The blank's layer has as many cations as this one. What HSE06 adds to the blank is taken from a blank with eight. No cell was tested for whether bonds still join the silica to the hafnia.", "check_against_measurements": "At this dose the method failed its check. With La, Al and Y, mean shifts from the blank were 0.37 V off, where predicting no shift gives 0.29, though the three came out in the measured order. From the stack with no layer, which wasn't the check's zero, they were 0.20 V off. The measured values were interpolated or scaled from other doses, and the other elements and quantities are unchecked at this one. No measured shift was compared for Nb. No measured shift was compared for Zr.", "limits": "There is no silicon channel, gate metal or fixed charge, and the layer was put at the interface by hand. The potentials have no explicit long-range electrostatics. PET-MAD's energies favour large dipoles more than r²SCAN's do, so it probably exaggerates differences between layers. The slab's free faces can set its gap. The melt's height is fixed by an assumed volume for each oxide, which the added thickness mostly repeats.", "note": "This is one small glass. Its step scatters from glass to glass by 0.6 to 1.2 V, depending on the layer, so only the mean of many is a prediction. A state's shares are as the DFT code divides it among the atoms, and another division would give other shares.", "zero_of_the_shifts": "The blank only adds HfO₂ to HfO₂, which should shift nothing, yet its vacuum step lies 0.41 ± 0.05 V from that of the stack with no layer, for an unknown cause. So the zero of these shifts is unsure by about that much, and those from the blank were mostly more negative than the measured ones. This layer's mean shift is negative from the blank and positive from the stack with no layer, so the calculation doesn't show which way it moves a threshold.", "threshold_shift_of_all_cells_V": {"mean": -0.252, "standard_error": 0.07, "cells": 127, "mean_from_the_stack_with_no_layer": 0.148}, "r2SCAN": {"vacuum_step_hafnia_less_silica_eV": -1.857, "slab_gap_eV": 3.253, "highest_filled_state_shares": {"Si": 0.02, "O": 0.95, "Hf": 0.01, "Nb": 0.0, "Zr": 0.01}, "lowest_empty_state_shares": {"Si": 0.0, "O": 0.32, "Hf": 0.08, "Nb": 0.6, "Zr": 0.0}, "threshold_shift_V": 0.353, "largest_force_left_eV_per_angstrom": 0.245, "dopants": {"Nb": {"effective_coordination_number": 4.86, "oxygen_bond_angstrom": 1.925, "share_of_its_oxygens_on_Si": 0.1, "share_of_its_oxygens_on_Hf": 0.59}, "Zr": {"effective_coordination_number": 4.64, "oxygen_bond_angstrom": 2.03, "share_of_its_oxygens_on_Si": 0.4, "share_of_its_oxygens_on_Hf": 0.2}}, "Si_O_Si_bridges": 42, "oxygens_on_one_Si": 12, "O_O_bonds": 0}, "structure_from_the_learned_potentials": {"cell_angstrom": [10.5, 10.5, 31.0], "elements": "Si O Si O O O O O O Si O O Si O O O Si O O O Si O O O Si O O O O O Si O Si Si Si Si Si Si O O O O O Si Si O O O Si O O Si O Si Si O O Si O Si O O O O Si O O O O O Si O O Hf O O O O O O O O Hf Hf O Hf O O Hf O O O O O O O O O Hf Hf Hf Hf Hf Hf Hf O Hf O O O O O Hf Hf Hf Hf O O O Hf O O O Hf O O O Hf O O O O O Hf Hf O O O O Hf O Hf O O O O Nb O O Nb Nb Nb Zr Zr O O O O O O O Nb O O Zr O Zr Zr O Nb O O O O O O O O O O O O Zr", "tags": "001010011000010001111111000001010000111000110110110101100110010001101110211221221112112121212112221212111221111211212211222211222212122112121221111111111111111111111111111111111111111", "positions_angstrom": [[4.132, 8.754, 5.895], [2.688, 8.373, 5.193], [9.839, 2.364, 13.597], [7.721, 10.191, 6.256], [8.078, 0.331, 11.274], [3.812, 10.216, 6.503], [1.936, 1.716, 6.014], [4.45, 2.481, 10.221], [5.547, 9.314, 10.772], [5.612, 3.394, 6.607], [0.353, 2.418, 8.103], [10.269, 0.332, 6.609], [8.254, 7.881, 8.43], [9.68, 2.767, 10.258], [8.756, 3.938, 7.866], [3.432, 5.638, 8.313], [9.342, 2.672, 8.697], [1.899, 2.741, 10.29], [3.388, 8.643, 12.106], [7.154, 2.602, 10.28], [4.488, 8.118, 10.996], [6.922, 3.994, 16.048], [8.414, 2.473, 12.801], [1.365, 6.637, 10.003], [0.407, 1.832, 6.565], [3.043, 1.366, 8.283], [9.001, 9.326, 8.413], [4.945, 4.82, 6.184], [0.233, 7.231, 5.515], [7.866, 8.084, 13.171], [9.237, 6.753, 5.953], [3.681, 7.77, 9.667], [8.638, 3.799, 6.239], [2.546, 6.866, 8.938], [3.883, 5.871, 6.758], [1.753, 7.31, 6.04], [0.828, 6.224, 11.484], [7.481, 1.791, 11.661], [2.981, 0.342, 10.671], [9.83, 2.774, 5.738], [2.514, 5.866, 5.863], [5.71, 3.415, 8.211], [0.406, 4.696, 11.322], [5.326, 0.962, 13.53], [7.04, 8.724, 6.037], [3.776, 0.486, 13.246], [10.067, 3.689, 14.509], [8.46, 1.379, 8.219], [5.764, 3.303, 9.811], [0.529, 2.391, 12.479], [4.424, 7.41, 6.783], [8.73, 6.692, 12.944], [5.634, 8.903, 5.233], [6.088, 5.475, 11.934], [0.55, 3.132, 11.063], [9.16, 6.843, 7.576], [8.917, 5.226, 5.525], [3.082, 1.735, 9.85], [7.924, 7.685, 9.989], [3.354, 1.25, 6.714], [6.888, 8.104, 7.559], [9.984, 7.03, 11.954], [7.098, 3.296, 5.942], [4.581, 2.198, 6.203], [8.854, 0.055, 7.369], [1.369, 10.25, 12.74], [5.977, 1.717, 12.268], [1.863, 7.658, 7.66], [7.685, 5.691, 12.213], [5.375, 6.938, 11.68], [2.824, 10.208, 12.145], [8.114, 7.74, 5.29], [9.178, 1.51, 25.752], [10.342, 10.035, 18.12], [0.537, 6.323, 20.736], [6.369, 1.508, 25.803], [9.178, 5.013, 25.75], [8.03, 8.545, 22.154], [1.439, 3.259, 23.991], [3.934, 8.509, 25.754], [3.636, 8.88, 19.795], [8.344, 7.334, 19.94], [1.773, 8.169, 20.378], [10.473, 10.257, 25.379], [7.921, 10.19, 20.256], [4.247, 3.172, 21.698], [3.929, 1.515, 25.748], [8.751, 9.106, 17.558], [7.806, 1.51, 24.28], [5.286, 1.397, 21.738], [3.97, 6.758, 23.794], [2.304, 1.948, 15.736], [9.184, 8.511, 25.753], [5.529, 10.329, 19.871], [6.347, 10.182, 13.65], [3.926, 5.013, 25.754], [6.368, 5.008, 25.804], [3.964, 3.266, 23.794], [6.813, 4.906, 20.5], [5.223, 6.76, 25.379], [4.007, 10.206, 21.509], [2.557, 5.011, 24.278], [9.326, 3.124, 21.72], [9.39, 7.011, 21.625], [4.304, 6.7, 21.732], [6.689, 3.26, 23.99], [10.476, 6.76, 25.375], [3.901, 0.769, 17.778], [4.91, 7.751, 14.176], [8.003, 1.543, 22.049], [2.052, 10.35, 20.636], [9.215, 3.258, 23.796], [8.02, 7.32, 17.767], [1.851, 4.858, 20.182], [7.806, 5.01, 24.279], [6.754, 1.515, 20.222], [9.218, 10.258, 23.795], [1.119, 5.01, 25.801], [9.303, 6.202, 14.371], [9.406, 10.334, 21.657], [1.118, 1.509, 25.807], [6.375, 8.511, 25.805], [6.692, 10.259, 23.987], [5.218, 3.26, 25.377], [5.388, 4.906, 22.024], [5.168, 2.028, 14.726], [6.694, 6.761, 23.993], [5.226, 10.258, 25.378], [1.442, 10.26, 23.991], [3.968, 10.256, 23.796], [0.08, 8.688, 21.596], [9.218, 6.761, 23.793], [0.424, 3.49, 20.645], [2.561, 8.511, 24.28], [2.555, 1.51, 24.28], [0.111, 1.492, 22.107], [2.834, 4.916, 22.107], [1.445, 6.762, 23.985], [9.505, 3.676, 17.06], [10.469, 3.258, 25.38], [2.872, 8.368, 22.195], [7.81, 8.51, 24.281], [1.125, 8.508, 25.802], [5.383, 8.68, 21.891], [2.935, 3.02, 20.111], [6.3, 8.296, 18.568], [2.89, 2.24, 17.431], [3.087, 6.482, 20.1], [5.638, 3.305, 20.106], [1.418, 1.618, 20.55], [10.184, 5.185, 15.712], [7.782, 3.56, 17.65], [7.381, 9.032, 11.39], [5.205, 3.975, 15.061], [5.789, 4.746, 10.526], [4.078, 3.798, 17.007], [5.53, 4.672, 13.21], [7.142, 7.318, 15.96], [9.55, 6.244, 17.102], [0.829, 8.501, 18.723], [1.848, 4.69, 18.204], [6.293, 8.613, 14.9], [7.228, 5.238, 18.489], [3.7, 7.544, 17.336], [4.544, 9.246, 18.03], [10.081, 1.042, 14.455], [2.929, 7.224, 14.094], [3.055, 5.722, 16.994], [5.968, 6.754, 20.547], [6.685, 8.658, 20.457], [1.965, 6.37, 12.596], [1.413, 1.753, 18.546], [7.19, 1.874, 18.193], [3.871, 5.574, 15.144], [10.218, 0.618, 19.897], [1.424, 5.891, 15.65], [0.803, 10.304, 16.521], [8.346, 5.074, 21.99], [2.206, 8.805, 14.816], [2.797, 1.59, 22.15], [5.531, 9.599, 16.209], [8.168, 3.268, 20.087], [1.429, 0.265, 14.75]]}, "structure_after_r2SCAN": {"cell_angstrom": [10.5, 10.5, 31.0], "elements": "Si O Si O O O O O O Si O O Si O O O Si O O O Si O O O Si O O O O O Si O Si Si Si Si Si Si O O O O O Si Si O O O Si O O Si O Si Si O O Si O Si O O O O Si O O O O O Si O O Hf O O O O O O O O Hf Hf O Hf O O Hf O O O O O O O O O Hf Hf Hf Hf Hf Hf Hf O Hf O O O O O Hf Hf Hf Hf O O O Hf O O O Hf O O O Hf O O O O O Hf Hf O O O O Hf O Hf O O O O Nb O O Nb Nb Nb Zr Zr O O O O O O O Nb O O Zr O Zr Zr O Nb O O O O O O O O O O O O Zr", "tags": "001010011000010001111111000001010000111000110110110101100110010001101110211221221112112121212112221212111221111211212211222211222212122112121221111111111111111111111111111111111111111", "positions_angstrom": [[4.132, 8.754, 5.895], [2.688, 8.373, 5.193], [9.627, 2.167, 13.626], [7.721, 10.191, 6.256], [8.042, 0.237, 11.27], [3.812, 10.216, 6.503], [1.936, 1.716, 6.014], [4.342, 2.527, 10.227], [5.673, 8.949, 11.047], [5.612, 3.394, 6.607], [0.353, 2.418, 8.103], [10.269, 0.332, 6.609], [8.254, 7.881, 8.43], [9.597, 2.691, 10.276], [8.756, 3.938, 7.866], [3.432, 5.638, 8.313], [9.342, 2.672, 8.697], [1.774, 2.454, 10.4], [3.28, 8.554, 12.083], [7.024, 2.439, 10.271], [4.415, 7.945, 11.055], [6.623, 3.931, 16.283], [8.247, 2.374, 12.782], [1.389, 6.692, 10.059], [0.407, 1.832, 6.565], [3.043, 1.366, 8.283], [9.001, 9.326, 8.413], [4.945, 4.82, 6.184], [0.233, 7.231, 5.515], [7.948, 8.081, 13.257], [9.237, 6.753, 5.953], [3.709, 7.784, 9.631], [8.638, 3.799, 6.239], [2.546, 6.866, 8.938], [3.883, 5.871, 6.758], [1.753, 7.31, 6.04], [0.792, 6.129, 11.481], [7.352, 1.652, 11.65], [3.122, 0.244, 10.693], [9.83, 2.774, 5.738], [2.514, 5.866, 5.863], [5.71, 3.415, 8.211], [0.454, 4.616, 11.134], [5.284, 0.903, 13.656], [7.04, 8.724, 6.037], [3.825, 0.254, 13.326], [9.643, 3.312, 14.772], [8.46, 1.379, 8.219], [5.704, 3.252, 9.803], [0.362, 2.472, 12.604], [4.424, 7.41, 6.783], [8.623, 6.588, 13.042], [5.634, 8.903, 5.233], [5.886, 5.335, 12.029], [0.458, 3.028, 11.107], [9.16, 6.843, 7.576], [8.917, 5.226, 5.525], [3.054, 1.646, 9.87], [7.992, 7.569, 9.971], [3.354, 1.25, 6.714], [6.888, 8.104, 7.559], [9.894, 6.819, 12.025], [7.098, 3.296, 5.942], [4.581, 2.198, 6.203], [8.854, 0.055, 7.369], [1.367, 10.251, 12.72], [5.866, 1.501, 12.281], [1.863, 7.658, 7.66], [7.434, 5.786, 12.266], [4.799, 6.565, 11.838], [2.837, 10.154, 12.17], [8.114, 7.74, 5.29], [8.855, 1.309, 25.979], [10.211, 9.934, 18.267], [0.191, 6.134, 20.876], [6.046, 1.306, 26.029], [8.856, 4.811, 25.977], [7.709, 8.338, 22.383], [1.116, 3.058, 24.218], [3.611, 8.307, 25.98], [3.362, 8.64, 20.074], [8.021, 7.141, 20.189], [1.459, 7.96, 20.593], [10.15, 10.056, 25.606], [7.57, 10.011, 20.52], [3.898, 2.979, 21.922], [3.606, 1.314, 25.975], [8.567, 8.962, 18.02], [7.484, 1.308, 24.506], [4.956, 1.21, 21.969], [3.647, 6.557, 24.02], [2.013, 1.525, 15.92], [8.862, 8.309, 25.98], [5.197, 10.124, 20.107], [6.421, 10.328, 14.116], [3.603, 4.811, 25.981], [6.045, 4.807, 26.03], [3.641, 3.064, 24.02], [6.474, 4.721, 20.748], [4.9, 6.558, 25.606], [3.685, 10.012, 21.748], [2.235, 4.809, 24.504], [8.996, 2.924, 21.932], [9.077, 6.813, 21.841], [3.986, 6.528, 21.959], [6.366, 3.058, 24.217], [10.153, 6.558, 25.602], [3.594, 0.598, 18.035], [5.037, 7.754, 14.131], [7.683, 1.357, 22.279], [1.76, 10.16, 20.84], [8.892, 3.057, 24.023], [7.781, 7.19, 18.022], [1.533, 4.652, 20.385], [7.483, 4.808, 24.506], [6.404, 1.317, 20.447], [8.895, 10.056, 24.022], [0.797, 4.808, 26.027], [9.056, 5.927, 14.44], [9.082, 10.137, 21.875], [0.796, 1.307, 26.033], [6.052, 8.309, 26.032], [6.37, 10.057, 24.214], [4.896, 3.058, 25.604], [5.044, 4.722, 22.267], [4.972, 2.014, 14.773], [6.371, 6.559, 24.219], [4.903, 10.056, 25.604], [1.119, 10.058, 24.218], [3.646, 10.055, 24.023], [-0.246, 8.493, 21.782], [8.896, 6.559, 24.02], [0.089, 3.288, 20.839], [2.238, 8.309, 24.506], [2.232, 1.308, 24.507], [-0.206, 1.294, 22.331], [2.473, 4.67, 22.32], [1.122, 6.56, 24.212], [9.132, 3.39, 17.337], [10.146, 3.057, 25.606], [2.539, 8.179, 22.424], [7.488, 8.308, 24.507], [0.803, 8.306, 26.029], [5.073, 8.492, 22.146], [2.578, 2.768, 20.331], [5.997, 8.106, 18.786], [2.576, 2.019, 17.572], [2.752, 6.28, 20.376], [5.283, 3.131, 20.342], [1.083, 1.412, 20.762], [9.728, 4.857, 15.885], [7.41, 3.386, 17.913], [7.587, 8.866, 11.418], [4.972, 3.917, 15.179], [5.798, 4.656, 10.572], [3.698, 3.602, 16.945], [5.417, 4.494, 13.312], [7.08, 7.407, 16.154], [9.161, 5.976, 17.28], [0.725, 8.423, 18.863], [1.726, 4.387, 18.432], [6.182, 8.692, 15.146], [6.899, 5.072, 18.758], [3.349, 7.288, 17.61], [4.2, 8.988, 18.26], [9.89, 0.736, 14.281], [3.082, 7.143, 13.918], [2.679, 5.514, 17.052], [5.635, 6.567, 20.778], [6.354, 8.473, 20.69], [1.877, 6.219, 12.65], [1.086, 1.417, 18.676], [6.756, 1.715, 18.414], [3.641, 5.583, 15.219], [9.886, 0.43, 20.126], [0.996, 5.287, 15.906], [0.301, 9.899, 16.438], [8.028, 4.871, 22.213], [2.112, 8.519, 14.775], [2.456, 1.389, 22.385], [5.098, 9.396, 16.416], [7.82, 3.067, 20.303], [1.172, -0.074, 14.798]]}, "run_times": ["melt and quench of 2 cells with the learned potential PET-MAD, 64 runs (183 atoms): 2,606 to 5,944 s each on 4 vCPUs (AMD EPYC, Intel Xeon).", "r²SCAN relaxation, 127 runs (183 atoms): 111 to 763 s each on 16 vCPUs (AMD EPYC, Intel Xeon).", "HSE06 single point, 4 runs (183 atoms): 611 to 882 s each on 16 vCPUs (AMD EPYC, Intel Xeon)."]}